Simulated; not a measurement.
{"formula": "CuAl2AsSe2", "space_group": "I-4m2", "property": "Seebeck coefficient against doping and temperature", "of": {"carriers": "holes"}, "method": {"name": "Boltzmann equation at a constant relaxation time, on HSE06's bands with spin–orbit coupling, as our own script fitted them to its levels and r²SCAN's", "program": "The DFT code and BoltzTraP2 26.3.1", "known_error": "In our only tests with gaps over 1 eV in r²SCAN, on three oxides and TiCoSb, whose gaps reach 2.2 eV, it fell short of all 14 measured coefficients, typically by a third. Our checks add no k-points between the lines that a note describes, so a value can occasionally be off by several times what they show, above all where many bands cross near an edge, as in a supercell."}, "notes": ["Each mass is that of one parabolic band with as many holes and the same conductivity or Seebeck coefficient.", "The values without an axis are for grains of all orientations side by side.", "While one sign of carrier conducts, the coefficient depends on how the relaxation time changes with energy, and not on its length. The second set of values has scattering in proportion to the density of states, which in doped crystals missed measurements by more, nearly always falling short, and sometimes had the wrong sign.", "Doping only moves the Fermi level in the static crystal's bands, which is crude at 10²¹ per cm³. Phonon drag and polarons are left out, and whether the crystal can be so doped or so heated isn't calculated.", "The remaining notes are on the crystal's structure and ground state.", "r²SCAN puts Cu's and Ag's filled d levels too high, so such a compound's gap is typically 0.6 to 1.1 eV too narrow, and can close."], "caution": "Some of these results are doubtful; see the notes after them.", "structure": {"cell": {"a": 3.954, "c": 16.907}, "sites": [["Cu", "2a", 0, 0, 0], ["Al", "4e", 0, 0, 0.3344], ["As", "2c", 0, 0.5, 0.25], ["Se", "4f", 0, 0.5, 0.5819]], "relaxed_in": "r²SCAN", "starting_structure": "a calculated one, made by putting other elements into a structure from the Materials Project or the Crystallography Open Database and relaxing it with the learned potential PET-OMat"}, "values": {"net_doping_per_cm3": [1e+18, 1e+19, 1e+20, 1e+21], "seebeck_coefficient_microvolt_per_K": {"300 K": [498, 311, 158, 61], "600 K": [643, 446, 260, 116], "900 K": [718, 521, 327, 159]}, "seebeck_coefficient_with_scattering_by_density_of_states_microvolt_per_K": {"300 K": [370, 187, 73, 8], "600 K": [517, 322, 151, 39], "900 K": [603, 406, 219, 81]}, "seebeck_coefficient_by_axis_microvolt_per_K": {"a": {"300 K": [497, 310, 161, 66], "600 K": [648, 452, 267, 124], "900 K": [727, 529, 336, 167]}, "c": {"300 K": [502, 311, 151, 45], "600 K": [625, 428, 240, 81], "900 K": [687, 489, 294, 120]}}, "conductivity_over_relaxation_time_1e18_per_ohm_m_s": {"300 K": [0.039, 0.38, 3.5, 28], "600 K": [0.033, 0.32, 3.1, 26], "900 K": [0.028, 0.27, 2.7, 23]}, "conductivity_over_relaxation_time_by_axis_1e18_per_ohm_m_s": {"a": {"300 K": [0.044, 0.43, 3.9, 33], "600 K": [0.037, 0.37, 3.6, 31], "900 K": [0.032, 0.32, 3.2, 28]}, "c": {"300 K": [0.03, 0.3, 2.7, 19], "600 K": [0.024, 0.23, 2.2, 15], "900 K": [0.018, 0.18, 1.7, 13]}}, "undoped_seebeck_coefficient_microvolt_per_K": {"900 K": -526}, "undoped_seebeck_coefficient_with_scattering_by_density_of_states_microvolt_per_K": {"900 K": -960}, "undoped_seebeck_coefficient_by_axis_microvolt_per_K": {"a": {"900 K": -565}, "c": {"900 K": -328}}, "undoped_conductivity_over_relaxation_time_1e18_per_ohm_m_s": {"900 K": 8.4e-05}, "undoped_conductivity_over_relaxation_time_by_axis_1e18_per_ohm_m_s": {"a": {"900 K": 0.00011}, "c": {"900 K": 4.2e-05}}, "undoped_carriers_of_each_sign_per_cm3": {"900 K": 740000000000000.0}, "fermi_level_below_the_valence_band_top_eV": {"300 K": [-0.07, -0.01, 0.07, 0.23], "600 K": [-0.23, -0.11, 0.02, 0.2], "900 K": [-0.42, -0.24, -0.05, 0.17]}, "conductivity_mass_in_electron_masses": {"300 K": [0.72, 0.74, 0.8, 0.99], "600 K": [0.87, 0.87, 0.9, 1.1], "900 K": [1.0, 1.0, 1.0, 1.2]}, "seebeck_mass_in_electron_masses": {"300 K": [1.0, 1.1, 1.4, 2.1], "600 K": [1.6, 1.6, 1.7, 2.2], "900 K": [1.9, 1.9, 2.0, 2.2]}, "highest_power_factor_over_relaxation_time_1e10_W_per_m_K2_s": {"300 K": 11, "600 K": 34, "900 K": 58}, "doping_at_that_power_factor_per_cm3": {"300 K": 6e+20, "600 K": 9e+20, "900 K": 1e+21}, "seebeck_coefficient_at_that_power_factor_microvolt_per_K": {"300 K": 78, "600 K": 122, "900 K": 159}, "with_a_coefficient_of_at_least_100_microvolt_per_K": {"highest_power_factor_over_relaxation_time_1e10_W_per_m_K2_s": {"300 K": 11}, "doping_at_that_power_factor_per_cm3": {"300 K": 3e+20}, "seebeck_coefficient_at_that_power_factor_microvolt_per_K": {"300 K": 100}}, "gap_of_these_bands_eV": 1.77}, "ground_state": {"method": "r²SCAN", "program": "dft", "energy_above_hull_meV_per_atom": 13, "magnetic_order": "none"}, "notes_on_the_results": {"notes": ["The bands are r²SCAN's, corrected by a fit to HSE06's own levels at 42 k-points. Near the edges the fit misses a point that is left out of it by about 6 meV, on average.", "The bands have a gap of 1.77 eV, against a gap of 1.12 eV in r²SCAN with spin–orbit coupling.", "Within 0.3 eV of their top, the valence bands have maxima at Γ (one valley) and at Γ (one valley, 0.07 eV lower).", "The sums count the calculated bands' states within 1.2 eV of the band edges, with BoltzTraP2's limit on the Fermi function's argument (fd._FD_XMAX) set to 60. For the second set, our script finds the mean squared velocity at each energy in bins of 0.005 meV, on up to eight randomly shifted k-meshes.", "BoltzTraP2 interpolated the bands from 465 k-points that symmetry leaves distinct, and misses further points near the edges by about 2 meV. The crystal's lattice planes lie up to 8.5 Å apart, so each k-point near a band edge was put on a line of 16 across the zone, at right angles to those planes. As a check, the sums were repeated with lines of half as many, and with a Fourier series that is smoother from one line to the next, each time with other random shifts. That changes the given tables of Seebeck coefficients and conductivities by 1% or less, with a coefficient's size taken as at least 86 μV/K and at most 500.", "The undoped values hang on the gap, and the coefficient above all on the assumption that electrons and holes have the same relaxation time. At 900 K they hold only for a perfect crystal, since a real one's defects can outnumber so few carriers. At 300 and 600 K so few carriers cross the gap that they aren't given.", "The highest power factor is sought among the dopings of 10¹⁷ to 10²¹ per cm³ that give the coefficient the carriers' own sign, and leave the Fermi level within 0.5 eV of the gap. At 900 K it is still rising at one of those limits. At 300 K its coefficient is under 100 μV/K in size, so the carriers' own conduction of heat would leave a poor thermoelectric."]}, "run_times": {"this_property": ["r²SCAN+SOC single point with band energies, 5 runs (6 atoms, 64 k-points): from 11 s (bands at 47 k-points) to 53 s (bands at 144 k-points) on 16 vCPUs, summing to 2.5 min.", "r²SCAN+SOC single point with band energies (6 atoms, 64 k-points, bands at 12 k-points): 21 s on 4 vCPUs (AMD EPYC).", "Gaussian-process model of a hybrid's correction to the bands, 3 runs: 1 s each on 4 vCPUs (Intel Xeon), summing to 3 s.", "HSE06+SOC single point with band energies, 2 runs (6 atoms, 75 k-points, light settings): 1.9 min (bands at 12 k-points) and 2.5 min (bands at 18 k-points) on 16 vCPUs (AMD EPYC).", "BoltzTraP2, band interpolation and Boltzmann transport, 3 runs (6 atoms, 10 bands): from 13 s (329 irreducible k-points) to 17 s (465 irreducible k-points) on 4 vCPUs (AMD EPYC), summing to 44 s.", "BoltzTraP2, band interpolation and search for valleys (6 atoms, 10 bands, 183 irreducible k-points): 4 s on 4 vCPUs (AMD EPYC).", "Together these used 1.9 vCPU-hours."]}}